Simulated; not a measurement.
{"formula": "LaAuAl", "space_group": "Imm2", "property": "electric field gradients and quadrupole couplings", "method": {"name": "r²SCAN", "program": "dft", "known_error": "These runs use's own PAW data, which differ from the ground state's."}, "notes": ["The gradients are for atoms at rest. Vzz is the tensor's principal value of largest size. A coupling is the size of eQVzz/h, for the isotope's tabulated quadrupole moment Q (Stone, IAEA, INDC(NDS)-0833, 2021). A site's number counts its element's sites in the structure's order.", "Spin–orbit coupling is left out, which can move the gradients at and beside Au. In our tests it moved some heavy elements' by next to nothing, and Bi's in Bi₂Se₃ by over half."], "caution": "Some of these results are doubtful; see the notes after them.", "values": {"sites": {"La1": {"Vzz_1e21_V_per_m2": 7.3, "asymmetry": 0.1, "isotope": "139La", "quadrupole_coupling_size_MHz": 36.4, "highest_NQR_line_MHz": 7.78}, "La2": {"Vzz_1e21_V_per_m2": -7.25, "asymmetry": 0.08, "isotope": "139La", "quadrupole_coupling_size_MHz": 36.1, "highest_NQR_line_MHz": 7.73}, "Au": {"Vzz_1e21_V_per_m2": 47.1, "asymmetry": 0.14, "Vzz_axis": "at 89° to its shortest bond (to Al)", "isotope": "197Au", "quadrupole_coupling_size_MHz": 622, "highest_NQR_line_MHz": 312}, "Al": {"Vzz_1e21_V_per_m2": 1.14, "asymmetry": 0.1, "isotope": "27Al", "quadrupole_coupling_size_MHz": 4.05, "highest_NQR_line_MHz": 1.21}}}, "structure": {"cell": {"a": 4.649, "b": 7.726, "c": 7.909}, "sites": [["La", "2a", 0, 0, 0], ["La", "2b", 0, 0.5, 0.0674], ["Au", "4d", 0, 0.2242, 0.369], ["Al", "4d", 0, 0.3122, 0.7022]], "relaxed_in": "r²SCAN", "starting_structure": "a calculated one from the Open Quantum Materials Database"}, "ground_state": {"method": "r²SCAN", "program": "dft", "energy_above_hull_meV_per_atom": 0, "magnetic_order": "none"}, "notes_on_the_results": {"notes": ["Among the atoms of Au, Vzz lies along 2 different directions.", "By Löwdin's projections in the DFT code, Au's d orbitals hold 9.56 electrons, and dxy + dx²−y² − (dxz + dyz)/2 − dz² is −0.05, with z along the axis of Vzz. These counts move charge from anions to cations, so they compare only between sites with like neighbours, and to about 0.03 electron. A positive imbalance makes Vzz more positive, but uneven p orbitals, which aren't counted, often outweigh it.", "The gradient at Au is less sure than the known error says. Those of linear gold(I) were 11 to 38% too small, and those of square-planar gold(III) up to 1.9 mm/s off, most of all where the measured one is near zero.", "At La1, La2 and Al, a coarser mesh of k-points may change the gradient by up to a quarter, or by 0.04 × 10²¹ V/m² where it is small."]}, "run_times": {"this_property": ["r²SCAN single point with electric field gradients (6 atoms, 2,916 k-points): 98 s on 4 vCPUs (Intel Xeon).", "r²SCAN single point with electric field gradients on a coarser k-mesh as a check (6 atoms, 1,296 k-points): 86 s on 4 vCPUs (Intel Xeon).", "r²SCAN single point (6 atoms, 720 k-points): 25 s on 4 vCPUs (AMD EPYC).", "Together these used 14 vCPU-minutes."]}}